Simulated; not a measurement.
{"material": "amorphous SiO₂/largely crystalline HfO₂ with an oxide layer of 50% Ba and 50% Ga", "family": "dipole layers between amorphous silica and largely crystalline hafnia", "design": {"dopant": "Ga", "codopant": "Ba", "share": 50}, "added_cations_1e14_per_cm2": {"Ba": 3.63, "Ga": 3.63}, "method": "Learned potentials made this structure. NEP89 quenched the two films, and PET-MAD relaxed them, and then, with every mass set to 25 u, melted the middle of the stack at 5000 K, held it at 3200 K for 4.5 ps, cooled it to 1400 K in 9 ps and then to 100 K, and relaxed it. r²SCAN at 500 eV (PAW, Γ point, dipole correction) then relaxed it for up to 12 steps, towards 0.12 eV/Å. Atoms tagged 0 stayed where the potentials put them, and those tagged 2 moved as one body. The undoped stacks' and crystalline oxides' values were calculated beforehand in the DFT code, with the same PAW files. A threshold shift is the vacuum step of a blank, which is the same stack with a layer of HfO₂, less this stack's.", "check_against_measurements": "This method missed its check: for six elements, differences between mean shifts were 0.32 V off, where 0.25 was allowed and predicting no change gives 0.44. That supports a large change's direction, and not its size. The other quantities are unchecked. No measured shift was compared for Ba. No measured shift was compared for Ga.", "limits": "There is no silicon channel, gate metal or fixed charge, and the layer was put at the interface by hand. The potentials have no explicit long-range electrostatics. PET-MAD's energies favour large dipoles more than r²SCAN's do, so it probably exaggerates differences between layers. The slab's free faces can set its gap. The melt's height is fixed by an assumed volume for each oxide, which the added thickness mostly repeats.", "note": "This is one small glass. Its step scatters from glass to glass by 0.6 to 1.2 V, depending on the layer, so only the mean of many is a prediction. A state's shares are as the DFT code divides it among the atoms, and another division would give other shares.", "zero_of_the_shifts": "The blank only adds HfO₂ to HfO₂, which should shift nothing, yet its vacuum step lies 0.26 ± 0.05 V from that of the stack with no layer, for an unknown cause. So the zero of these shifts is unsure by about that much, and those from the blank were mostly more negative than the measured ones.", "threshold_shift_of_all_cells_V": {"mean": -0.695, "standard_error": 0.082, "cells": 128, "mean_from_the_stack_with_no_layer": -0.43}, "r2SCAN": {"vacuum_step_hafnia_less_silica_eV": -0.942, "slab_gap_eV": 3.609, "highest_filled_state_shares": {"O": 0.94, "Si": 0.04, "Hf": 0.0, "Ga": 0.0, "Ba": 0.01}, "lowest_empty_state_shares": {"O": 0.55, "Si": 0.03, "Hf": 0.26, "Ga": 0.1, "Ba": 0.05}, "threshold_shift_V": -0.735, "largest_force_left_eV_per_angstrom": 0.07, "dopants": {"Ba": {"effective_coordination_number": 5.7, "oxygen_bond_angstrom": 2.737, "share_of_its_oxygens_on_Si": 0.82, "share_of_its_oxygens_on_Hf": 0.36}, "Ga": {"effective_coordination_number": 3.94, "oxygen_bond_angstrom": 1.864, "share_of_its_oxygens_on_Si": 0.44, "share_of_its_oxygens_on_Hf": 0.62}}, "Si_O_Si_bridges": 40, "oxygens_on_one_Si": 16, "O_O_bonds": 0}, "structure_from_the_learned_potentials": {"cell_angstrom": [10.5, 10.5, 29.0], "elements": "O O O O Si O O Si Si Si O O Si O O O O Si Si O O O O O Si Si O Si O O O O O Si Si Si O Si Si Si Si O O O O O O Si O O O O O O O O O O Si Si Si O O Si O O Si O O O Si O O O Hf O O Hf O O O Hf O O Hf O Hf Hf O O O O Hf Hf Hf O O O Hf Hf O O O O O O O Hf Hf Hf Hf O O Hf Hf O O O O Hf O O Hf Hf O Hf O Hf O O O Hf O O O O O O Hf O O O O O O O O Ga O Ga O O Ba O Ga Ba O O Ga O Ba Ba", "tags": "010010111110011101101110100110101000000001110010011010100001000001101110212112121222212221121112211222222211111112221111121121121212121222221211111111111111111111", "positions_angstrom": [[6.782, 2.084, 7.355], [8.42, 8.524, 10.707], [2.41, 1.189, 8.153], [6.141, 0.869, 5.116], [4.505, 5.196, 15.258], [6.708, 7.78, 6.384], [6.983, 6.541, 10.134], [1.611, 3.209, 11.382], [9.976, 4.781, 9.599], [0.2, 7.95, 13.761], [4.59, 4.159, 13.961], [4.824, 8.987, 5.237], [7.979, 6.825, 6.802], [8.958, 6.034, 15.91], [4.453, 6.198, 9.719], [8.818, 3.757, 9.864], [10.348, 5.186, 8.038], [2.391, 0.671, 9.644], [8.418, 7.252, 9.743], [9.706, 1.882, 7.758], [2.798, 0.877, 13.559], [1.365, 8.474, 14.764], [9.61, 6.27, 10.216], [5.014, 4.557, 7.553], [9.628, 5.254, 14.629], [10.426, 5.354, 6.422], [1.465, 5.712, 5.97], [4.547, 4.005, 12.352], [2.006, 9.575, 9.374], [2.702, 5.34, 8.248], [0.99, 2.805, 12.831], [10.083, 3.88, 5.866], [0.192, 1.121, 14.562], [9.359, 0.531, 8.592], [7.016, 2.098, 5.743], [4.957, 0.007, 5.844], [5.346, 5.989, 5.294], [6.513, 0.741, 8.213], [1.21, 9.049, 7.876], [5.143, 7.518, 5.904], [9.977, 2.309, 6.212], [9.297, 8.447, 14.332], [0.814, 4.273, 10.483], [5.26, 6.64, 15.083], [9.336, 6.486, 5.927], [7.905, 10.429, 8.231], [3.863, 0.767, 10.36], [2.366, 6.455, 7.121], [0.948, 1.643, 5.877], [5.187, 7.777, 11.764], [6.174, 1.363, 9.686], [7.331, 5.355, 6.992], [3.032, 3.938, 11.803], [8.602, 1.874, 5.403], [4.272, 3.408, 9.604], [1.222, 7.476, 7.666], [6.362, 3.542, 5.343], [3.753, 7.246, 6.767], [2.174, 0.802, 6.557], [5.533, 6.539, 10.851], [5.979, 4.816, 6.272], [10.334, 9.829, 8.151], [5.356, 10.391, 7.442], [4.13, 4.898, 8.869], [1.809, 9.721, 6.529], [5.52, 5.173, 11.801], [4.87, 2.064, 10.332], [3.577, 0.885, 5.736], [9.556, 0.646, 10.21], [5.256, 2.579, 11.855], [1.584, 1.807, 14.063], [8.545, 7.534, 8.122], [7.58, 5.598, 22.058], [0.044, 2.164, 17.439], [2.329, 6.717, 22.354], [9.566, 10.105, 16.58], [1.625, 1.763, 10.572], [9.331, 1.466, 22.356], [5.592, 9.245, 19.829], [7.578, 8.124, 21.866], [8.424, 4.685, 18.864], [4.079, 4.134, 23.454], [4.07, 2.877, 21.871], [5.829, 8.09, 23.817], [2.328, 1.468, 22.356], [5.358, 9.712, 17.134], [5.831, 6.716, 22.349], [4.078, 9.383, 23.452], [2.332, 5.283, 23.884], [9.108, 1.809, 20.15], [10.491, 4.02, 15.325], [0.576, 8.124, 21.868], [7.417, 8.09, 19.761], [2.236, 0.421, 18.585], [4.055, 2.766, 19.748], [5.832, 5.282, 23.878], [0.577, 2.874, 21.873], [5.89, 6.795, 20.281], [6.041, 0.32, 18.68], [5.83, 1.466, 22.354], [9.33, 2.839, 23.826], [2.326, 8.091, 23.824], [5.829, 0.03, 23.881], [2.33, 0.032, 23.882], [4.078, 0.351, 22.062], [7.578, 2.874, 21.87], [5.642, 4.088, 19.364], [8.476, 10.266, 14.787], [7.569, 3.154, 19.698], [9.36, 6.143, 17.859], [4.142, 7.766, 19.745], [2.315, 6.891, 20.198], [2.043, 10.364, 16.747], [0.579, 9.379, 23.453], [7.58, 9.378, 23.451], [9.33, 0.029, 23.882], [0.407, 8.68, 12.284], [2.387, 1.722, 20.186], [8.515, 4.746, 13.614], [9.346, 0.801, 18.407], [7.901, 9.88, 18.99], [7.58, 0.349, 22.064], [1.751, 4.129, 16.718], [6.015, 7.965, 16.516], [9.328, 8.087, 23.82], [0.793, 8.2, 19.659], [7.432, 7.383, 17.821], [7.581, 4.132, 23.451], [5.813, 1.678, 20.252], [9.328, 5.281, 23.88], [0.377, 10.189, 19.229], [0.58, 4.131, 23.457], [4.164, 1.32, 18.272], [5.828, 2.842, 23.822], [4.609, 6.868, 17.932], [0.58, 0.348, 22.063], [0.581, 5.596, 22.064], [2.328, 2.841, 23.828], [9.331, 6.715, 22.351], [4.071, 8.126, 21.868], [9.373, 7.266, 19.937], [4.078, 5.6, 22.063], [7.428, 1.799, 18.146], [2.959, 5.357, 15.735], [3.182, 3.974, 18.281], [0.133, 6.307, 13.806], [8.532, 0.074, 12.81], [4.806, 5.022, 18.027], [0.343, 7.858, 17.735], [9.487, 9.76, 11.485], [0.545, 5.188, 17.789], [5.286, 4.335, 16.399], [7.374, 7.097, 13.217], [2.225, 2.627, 15.358], [9.794, 2.297, 15.726], [3.067, 9.102, 12.466], [8.124, 1.704, 15.272], [6.854, 9.09, 15.076], [0.7, 9.173, 16.368], [2.743, 9.197, 19.317], [8.41, 2.667, 12.013], [4.572, 1.483, 15.494]]}, "structure_after_r2SCAN": {"cell_angstrom": [10.5, 10.5, 29.0], "elements": "O O O O Si O O Si Si Si O O Si O O O O Si Si O O O O O Si Si O Si O O O O O Si Si Si O Si Si Si Si O O O O O O Si O O O O O O O O O O Si Si Si O O Si O O Si O O O Si O O O Hf O O Hf O O O Hf O O Hf O Hf Hf O O O O Hf Hf Hf O O O Hf Hf O O O O O O O Hf Hf Hf Hf O O Hf Hf O O O O Hf O O Hf Hf O Hf O Hf O O O Hf O O O O O O Hf O O O O O O O O Ga O Ga O O Ba O Ga Ba O O Ga O Ba Ba", "tags": "010010111110011101101110100110101000000001110010011010100001000001101110212112121222212221121112211222222211111112221111121121121212121222221211111111111111111111", "positions_angstrom": [[6.782, 2.084, 7.355], [8.391, 8.561, 10.673], [2.41, 1.189, 8.153], [6.141, 0.869, 5.116], [4.224, 5.476, 15.075], [6.708, 7.78, 6.384], [6.968, 6.577, 10.119], [1.557, 3.213, 11.332], [9.917, 4.795, 9.569], [0.033, 8.015, 13.703], [4.443, 4.336, 13.872], [4.824, 8.987, 5.237], [7.979, 6.825, 6.802], [8.614, 6.117, 15.706], [4.456, 6.25, 9.63], [8.712, 3.812, 9.765], [10.348, 5.186, 8.038], [2.386, 0.655, 9.64], [8.408, 7.27, 9.738], [9.706, 1.882, 7.758], [2.798, 1.0, 13.567], [1.212, 8.461, 14.715], [9.592, 6.282, 10.212], [5.014, 4.557, 7.553], [9.351, 5.302, 14.486], [10.426, 5.354, 6.422], [1.465, 5.712, 5.97], [4.465, 4.082, 12.27], [2.004, 9.566, 9.359], [2.702, 5.34, 8.248], [0.957, 2.855, 12.79], [10.083, 3.88, 5.866], [0.148, 1.153, 14.459], [9.359, 0.531, 8.592], [7.016, 2.098, 5.743], [4.957, 0.007, 5.844], [5.346, 5.989, 5.294], [6.513, 0.741, 8.213], [1.21, 9.049, 7.876], [5.143, 7.518, 5.904], [9.977, 2.309, 6.212], [9.176, 8.604, 14.331], [0.725, 4.239, 10.437], [4.893, 6.947, 14.817], [9.336, 6.486, 5.927], [7.905, 10.429, 8.231], [3.854, 0.767, 10.358], [2.366, 6.455, 7.121], [0.948, 1.643, 5.877], [5.125, 7.848, 11.678], [6.163, 1.374, 9.689], [7.331, 5.355, 6.992], [2.962, 4.002, 11.702], [8.602, 1.874, 5.403], [4.26, 3.404, 9.587], [1.222, 7.476, 7.666], [6.362, 3.542, 5.343], [3.753, 7.246, 6.767], [2.174, 0.802, 6.557], [5.499, 6.605, 10.783], [5.979, 4.816, 6.272], [10.334, 9.829, 8.151], [5.356, 10.391, 7.442], [4.13, 4.898, 8.869], [1.809, 9.721, 6.529], [5.45, 5.231, 11.72], [4.848, 2.068, 10.329], [3.577, 0.885, 5.736], [9.55, 0.696, 10.194], [5.187, 2.629, 11.858], [1.54, 1.885, 14.03], [8.545, 7.534, 8.122], [7.116, 5.976, 21.808], [-0.047, 2.2, 17.324], [1.864, 7.095, 22.105], [9.278, 10.311, 16.433], [1.616, 1.753, 10.56], [8.866, 1.844, 22.106], [5.159, 9.613, 19.618], [7.114, 8.502, 21.616], [8.048, 4.977, 18.675], [3.614, 4.512, 23.205], [3.606, 3.255, 21.622], [5.364, 8.468, 23.568], [1.864, 1.846, 22.106], [5.032, 10.072, 16.848], [5.366, 7.094, 22.1], [3.613, 9.761, 23.203], [1.867, 5.661, 23.635], [8.648, 2.121, 19.9], [10.252, 4.094, 15.164], [0.111, 8.502, 21.619], [6.971, 8.377, 19.51], [1.645, 0.88, 18.24], [3.614, 3.096, 19.503], [5.367, 5.66, 23.629], [0.112, 3.252, 21.624], [5.395, 7.167, 20.015], [5.573, 0.654, 18.466], [5.365, 1.844, 22.105], [8.865, 3.217, 23.577], [1.862, 8.468, 23.574], [5.364, 0.408, 23.632], [1.865, 0.41, 23.633], [3.614, 0.729, 21.813], [7.114, 3.252, 21.621], [5.244, 4.445, 19.197], [8.218, 10.377, 14.648], [7.12, 3.477, 19.467], [9.015, 6.386, 17.644], [3.634, 8.232, 19.503], [1.873, 7.271, 19.963], [1.759, 10.437, 16.564], [0.114, 9.757, 23.204], [7.115, 9.756, 23.202], [8.865, 0.407, 23.633], [0.303, 8.764, 12.258], [1.955, 2.074, 19.936], [8.277, 4.79, 13.44], [8.859, 1.063, 18.201], [7.448, 10.174, 18.734], [7.115, 0.727, 21.815], [1.489, 4.405, 16.502], [5.591, 8.268, 16.311], [8.864, 8.465, 23.571], [0.355, 8.584, 19.473], [7.016, 7.655, 17.558], [7.116, 4.51, 23.201], [5.365, 2.031, 20.009], [8.864, 5.659, 23.631], [-0.122, 10.515, 19.032], [0.115, 4.509, 23.208], [3.711, 1.664, 18.012], [5.364, 3.22, 23.573], [4.157, 7.292, 17.685], [0.115, 0.726, 21.814], [0.117, 5.974, 21.815], [1.863, 3.219, 23.578], [8.867, 7.093, 22.102], [3.606, 8.504, 21.619], [8.911, 7.587, 19.733], [3.614, 5.978, 21.814], [6.975, 2.117, 17.889], [2.646, 5.593, 15.423], [2.838, 4.395, 18.082], [-0.156, 6.388, 13.692], [8.389, 0.151, 12.695], [4.458, 5.465, 17.91], [-0.069, 8.068, 17.574], [9.427, 9.819, 11.443], [0.165, 5.384, 17.516], [5.007, 4.759, 16.301], [7.23, 7.199, 13.188], [2.069, 2.777, 15.327], [9.721, 2.319, 15.565], [3.028, 9.114, 12.645], [8.005, 1.842, 15.117], [6.557, 9.274, 14.845], [0.394, 9.309, 16.19], [2.231, 9.653, 19.147], [8.29, 2.724, 11.89], [4.59, 1.901, 15.361]]}, "run_times": ["melt and quench of 2 cells with the learned potential PET-MAD, 64 runs (162 atoms): 2,363 to 5,085 s each on 4 vCPUs (AMD EPYC, Intel Xeon).", "r²SCAN relaxation, 128 runs (162 atoms): 105 to 721 s each on 16 vCPUs (AMD EPYC, Intel Xeon).", "HSE06 single point, 4 runs (162 atoms): 420 to 1,134 s each on 16 vCPUs (AMD EPYC, Intel Xeon)."]}